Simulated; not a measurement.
{"formula": "TlTiO(PO4)", "space_group": "Pna2_1", "property": "the electronic and static permittivities, Born charges and optical vibrations at Γ", "method": {"name": "the dielectric response, starting from the crystal as relaxed in r²SCAN0", "program": "our DFT code", "run_in": "r²SCAN0", "by_quantity": ["birefringence: r²SCAN0, of the electrons alone, at long wavelengths; in size", "refractive index: r²SCAN0, of the electrons alone, at long wavelengths"], "in_general": "Perturbation theory gives the electronic permittivity and, except in most magnets, the Born charges. Where it can't take the ground state's functional, another stands in. Harmonic vibrations give the ions' part. Against measurements, r²SCAN's electronic permittivity was typically 5% off (HSE06's 2%), at worst 31% high or 66% low, and the top frequency 3%. Across 120 crystals, r²SCAN's static permittivity was typically 4% off below 20, and 21% above. Our DFT code gives the electrons' response and force constants. A repeat uses VASP. Our own scripts take slopes where runs give only forces or Berry phases, impose symmetry and sum rules, find the modes, and apply Gonze and Lee's formulas.", "caveats": ["Our DFT code calculated the response to a field and the vibrations at Γ by perturbation theory in r²SCAN0, for the relaxed crystal. The force constants come from a coarser k-mesh than usual, and are corrected by the change that r²SCAN shows between the two. The field's k-mesh was a little too coarse. So the response is corrected by two thirds of the change that r²SCAN shows from that mesh to a converged one, since HSE06's electronic permittivity changed by about that share in our tests.", "Those differ slightly, which adds to the error of any difference between the runs, and can by itself fail a check."]}, "values": {"electronic_permittivity": 3.78, "static_permittivity": 22.2, "refractive_index": 1.944, "birefringence": 0.061, "lowest_optical_vibration_at_Γ_in_cm⁻¹": 27, "highest_vibration_at_Γ_without_the_longitudinal_shift_in_cm⁻¹": 1152, "highest_vibration_at_Γ_with_the_longitudinal_shift_in_cm⁻¹": 1158}, "structure": {"cell": {"a": 12.89, "b": 6.473, "c": 10.486}, "sites": [["Tl", "4a", 0.1022, 0.1933, 0], ["Tl", "4a", 0.1161, 0.7895, 0.2441], ["Ti", "4a", 0.1301, 0.5, 0.5724], ["Ti", "4a", 0.2455, 0.7648, 0.8231], ["P", "4a", 0.0013, 0.3368, 0.3167], ["P", "4a", 0.1814, 0.0046, 0.5649], ["O", "4a", 0.013, 0.5402, 0.6926], ["O", "4a", 0.0143, 0.4838, 0.4285], ["O", "4a", 0.094, 0.8013, 0.8373], ["O", "4a", 0.0996, 0.2065, 0.2997], ["O", "4a", 0.115, 0.1946, 0.5916], ["O", "4a", 0.1162, 0.8139, 0.5351], ["O", "4a", 0.2228, 0.462, 0.4359], ["O", "4a", 0.2221, 0.5501, 0.6903], ["O", "4a", 0.2489, 0.4615, 0.1803], ["O", "4a", 0.2465, 0.5458, 0.9509]], "relaxed_in": "r²SCAN0", "starting_structure": "a measured one from the Crystallography Open Database"}, "notes_on_the_results": {"notes": ["Our DFT code calculated the response to a field and the vibrations at Γ by perturbation theory in r²SCAN0, for the relaxed crystal. The force constants come from a coarser k-mesh than usual, and are corrected by the change that r²SCAN shows between the two. The field's k-mesh was a little too coarse. So the response is corrected by two thirds of the change that r²SCAN shows from that mesh to a converged one, since HSE06's electronic permittivity changed by about that share in our tests. Uncorrected, its mean is 3.74.", "Electronic permittivity ε∞, with the ions held: 3.66 along a, 3.77 along b and 3.90 along c, with a mean of 3.78. Well below the gap and above the vibrations, the mean gives a refractive index of 1.944, and the birefringence is 0.061.", "Born charges in e, as means over directions, with their range over an element's sites: Tl +1.84, Ti +5.58 to +5.91, P +4.18 to +4.31, O −2.89 to −2.08.", "Static permittivity, with the ions free and the cell held: 16.4 along a, 19.8 along b and 30.5 along c, with a mean of 22.2. Of the 18.5 that the ions add to the mean, 1.75 comes from the vibration at 188 cm⁻¹ (kinetic energy 48% O and 44% Ti) and 1.50 from that at 73 cm⁻¹ (51% Tl, 27% O and 13% Ti). The lowest vibration that adds 0.1 or more is at 30 cm⁻¹ (98% Tl), and adds 0.16. The polar vibrations' mean frequency, weighted by what each adds and taken over inverse squares, is 77 cm⁻¹.", "Optical vibrations at Γ, without the longitudinal shift, run from 27 to 1152 cm⁻¹, and number 189. The lowest one's kinetic energy is 98% Tl, and the highest one's 64% O and 34% P. With the field that a long polar wave brings, the highest frequency in any direction is 1158 cm⁻¹."]}, "run_times": {"this_calculation": ["Our DFT code, r²SCAN0 DFPT Γ-point phonons with their ground state (64 atoms, 4 k-points): 2.6 h on 32 vCPUs (AMD EPYC).", "Our DFT code, r²SCAN DFPT Γ-point phonons with their ground state, 2 runs (64 atoms): 4.5 min (4 k-points) and 8.8 min (12 k-points) on 16 vCPUs (Intel Xeon).", "Our DFT code, r²SCAN0 single point (64 atoms, 4 k-points): 98 s on 16 vCPUs (Intel Xeon).", "Our DFT code, r²SCAN0 DFPT permittivity and Born charges with their ground state (64 atoms, 4 k-points): 15 min on 32 vCPUs (AMD EPYC).", "Our DFT code, r²SCAN DFPT permittivity and Born charges with their ground state (64 atoms, 4 k-points): 4.1 min on 16 vCPUs (AMD EPYC).", "Our DFT code, r²SCAN DFPT permittivity and Born charges with their ground state (64 atoms, 12 k-points, further k-points of its own for the field's response): 99 s on 16 vCPUs (AMD EPYC).", "Together these used 97 vCPU-hours."]}}